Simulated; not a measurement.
{"formula": "CaGeO3", "space_group": "Pnma", "property": "relaxed structure and ground state", "method": {"name": "revPBE", "program": "dft", "in_general": "The crystal is relaxed with density functional theory in a plane-wave PAW code, using revPBE, a GGA functional, with spin. DFT starts from a learned potential's guess (PET-MAD or PET-OMat) where that lies near the starting structure, and from the starting structure too where the guess goes far. A few collinear magnetic orders are tried wherever a moment survives, and the relaxation keeps the starting symmetry unless such an order lowers it. All this is at 0 K, for perfectly ordered crystals, without zero-point energy, spin–orbit coupling, a Hubbard U or long-range dispersion forces."}, "structure": {"cell": {"a": 5.41, "b": 7.599, "c": 5.363}, "sites": [["Ca", "4c", 0.0402, 0.25, 0.4917], ["Ge", "4a", 0, 0, 0], ["O", "4c", 0.4834, 0.25, 0.5742], ["O", "8d", 0.2119, 0.5386, 0.7101]], "relaxed_in": "revPBE", "starting_structure": "a calculated one from the Materials Project", "before_relaxation": {"space_group": "Pnma", "cell": {"a": 5.374, "b": 7.553, "c": 5.332}, "sites": [["Ca", "4c", 0.0399, 0.25, 0.4917], ["Ge", "4a", 0, 0, 0], ["O", "4c", 0.484, 0.25, 0.5737], ["O", "8d", 0.2121, 0.5384, 0.7104]]}}, "values": {"volume_Å3_per_atom": 11.02, "density_g_per_cm3": 4.84, "formation_energy_eV_per_atom": -2.026, "band_gap_eV": 1.9, "least_direct_gap_eV": 1.99, "magnetic_order": "none"}, "notes_on_the_results": {"notes": ["Relaxed CaGeO₃: space group Pnma, 20 atoms in the primitive cell, 11.02 Å³ per atom, 4.84 g/cm³", "Neighbours: Ca has 10 O (8 at 2.35 to 2.65 and 2 at 3.04 to 3.05 Å) [2 more O at 3.24 Å]. Ge has 6 O (2 at 1.94 and 4 at 1.95 Å) [GeO₆ octahedron]. O1 has 2 Ge at 1.94 Å (156° apart) and 4 Ca (2 at 2.35 to 2.44 and 2 at 3.04 to 3.05 Å). O2 has 2 Ge at 1.95 Å (155° apart) and 3 Ca (1 at 2.37, 1 at 2.58 and 1 at 2.65 Å). The shortest Ca–Ge distance is 3.13 Å, Ca–Ca 3.75 Å and Ge–Ge 3.80 Å.", "Formation energy: −2.026 eV per atom, from fcc Ca (space group Fm-3m), Ge (space group Fd-3m) and O₂ molecules.", "Magnetism: no moments survive from a start with parallel spins.", "Band gap (revPBE): 1.90 eV, indirect, from the zone-boundary point k = (0.5, 0, 0.5) to Γ. The least direct gap is 1.99 eV, at Γ. Here k is in the reciprocal axes of the conventional cell."]}, "run_times": {"this_calculation": ["revPBE single point, 2 runs (20 atoms): 10 s (54 k-points, spin-polarised) and 11 s (200 k-points) on 4 vCPUs (AMD EPYC).", "revPBE relaxation (20 atoms, 54 k-points, 6 steps): 9 s on 4 vCPUs (AMD EPYC).", "revPBE single point with band energies, 2 runs (20 atoms, 36 k-points): 7 s (bands at 15 k-points) and 14 s (bands at 73 k-points) on 4 vCPUs (AMD EPYC).", "Together these used 3.4 vCPU-minutes."]}}